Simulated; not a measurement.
{"formula": "Mn2SiO4", "space_group": "Pnma", "property": "the thermal expansion, the Grüneisen parameter, and the volume and bulk modulus when warm", "method": {"name": "quasi-harmonic phonons, starting from the crystal as relaxed in r²SCAN+U (U = 1.7 eV on Mn)", "program": "The DFT code; the learned potential PET-OMat", "settings": {"functional": "PBEsol", "axes": false}, "run_in": "PBEsol", "by_quantity": ["bulk modulus: PBEsol, Reuss's bound at 300 K, on the crystal relaxed again in that", "Grüneisen parameter: PBEsol, quasi-harmonic to first order, at 300 K, on the crystal relaxed again in that", "heat capacity: PBEsol, quasi-harmonic to first order, at constant pressure, with the electrons' part, if any, at 300 K, on the crystal relaxed again in that", "linear thermal expansion: PBEsol, quasi-harmonic to first order, at 300 K, on the crystal relaxed again in that; a mean over directions", "mean linear thermal expansion: PBEsol, quasi-harmonic to first order, on the crystal relaxed again in that; a mean over directions"], "in_general": "Phonons at a few wavevectors are calculated with the crystal pulled and pushed, after relaxing it in the chosen functional. Grüneisen's relation gives the expansion, at the volume of 0 K. Further anharmonicity and magnetic disorder are left out. For 50 simple crystals at 300 K, PBEsol and r²SCAN were typically 5–10% off measurement, and one time in ten a quarter off (Adachi, 2009; Corruccini and Gniewek, 1961; others). The DFT code gives the forces and stresses. Our own scripts take the compliance and the phonons by finite differences, and sum over the modes. Learned potentials, on structures that they relaxed, usually guide the choice of wavevectors and swelling.", "caveats": ["Learned potentials only chose its wavevectors and screened its stability.", "This first-order formula was chosen here over the full quasi-harmonic one because it matched measured expansions better, and this crystal may have been among those compared."]}, "structure": {"cell": {"a": 10.587, "b": 6.272, "c": 4.903}, "sites": [["Mn", "4a", 0, 0, 0], ["Mn", "4c", 0.219, 0.25, 0.4862], ["Si", "4c", 0.4034, 0.25, 0.927], ["O", "4c", 0.0467, 0.25, 0.7104], ["O", "4c", 0.4063, 0.25, 0.2576], ["O", "8d", 0.164, 0.5415, 0.2867]], "relaxed_in": "r²SCAN+U (U = 1.7 eV on Mn)", "starting_structure": "a measured one from the Crystallography Open Database"}, "values": {"mean_linear_thermal_expansion_at_300_K_by_PBEsol_in_10⁻⁶/K": 9.3, "mean_linear_thermal_expansion_from_300_to_1000_K_by_PBEsol_in_10⁻⁶/K": 10.5, "mean_Grüneisen_parameter_at_300_K_by_PBEsol": 1.23, "thermal_pressure_coefficient_at_300_K_by_PBEsol_in_MPa/K": 3.35, "Reuss_bulk_modulus_at_300_K_by_PBEsol_in_GPa": "117.9 (and 123.1 at 0 K without vibrations)", "heat_capacity_at_constant_pressure_at_300_K_by_PBEsol_in_J/(K·mol_of_atoms)": 18.9, "volume_at_300_K_with_vibrations_by_PBEsol_in_Å³_per_atom": "11.43 (and 11.29 without them)", "mean_linear_thermal_expansion_at_300_K_in_the_full_quasi-harmonic_approximation_by_PBEsol_in_10⁻⁶/K": 9.7, "share_of_the_positive_part_of_the_expansion_at_300_K_that_modes_with_a_negative_Grüneisen_parameter_cancel_by_PBEsol_in_%": 1}, "notes_on_the_results": {"notes": ["Thermal expansion, quasi-harmonic to first order, in the DFT code with PBEsol, after relaxing the crystal again in that method, to 11.29 Å³ per atom. Its largest moment there is 4.08 μB, where r²SCAN+U gave 4.26. The phonons are frozen waves at one special wavevector, in a supercell of 56 atoms, with the crystal pulled and pushed by up to 0.8%. The wavevectors were chosen by the learned potential PET-OMat, which gives 9.5 × 10⁻⁶/K for the mean coefficient, on a structure that the potential relaxed and DFT didn't. In our tests on smaller cells such a set typically missed a denser one's mean coefficient by 1%, and one time in ten by 4%.", "At 300 K the mean linear coefficient is 9.3 × 10⁻⁶/K. The mean coefficient is 4.5 at 100 K, 7.9 at 200 K, 10.0 at 400 K, 10.4 at 500 K, 10.7 at 700 K, 11.0 at 1000 K and 11.1 at 1300 K, and averages 10.5 from 300 to 1000 K. The modes and the stiffness are kept as at 0 K, so a real crystal's coefficient usually rises further when hot.", "At 300 K the coefficient is the mean Grüneisen parameter, 1.23, times the heat capacity, 2.73 J/(K cm³), over three times the bulk modulus, 120.0 GPa by Reuss's bound, all at the volume that zero-point motion gives at 0 K. The first two multiply to the thermal pressure coefficient, by which the pressure rises at fixed volume: 3.35 MPa/K. The full quasi-harmonic approximation, which lets the crystal soften as it swells and here, as a simplification, takes each frequency as a straight line in the strain, gives 9.7 × 10⁻⁶/K, and in insulators tends to overshoot.", "The lowest third of the modes, at 144 cm⁻¹ on average and with 62% of their kinetic energy on Mn, have a Grüneisen parameter of 1.24, and add 4.0 × 10⁻⁶/K to the mean coefficient. For the middle third (305 cm⁻¹, 69% on O) those are 1.64 and 4.6, and for the highest (685 cm⁻¹, 72% on O) 0.44 and 0.7. In our test, a finer set of wavevectors typically moved such a parameter by under 0.1, but by up to 0.4, and a frequency by up to 6%. Modes with a negative Grüneisen parameter cancel 1% of what the rest adds.", "Zero-point motion changes the static crystal's volume by +0.72%, and warming to 300 K by a further +0.51%, which makes 11.43 Å³ per atom. That takes the bulk modulus from the static crystal's 123.1 GPa to 117.9. The heat capacity at 300 K is 18.7 J/(K·mol of atoms) at constant volume, and 18.9 at constant pressure.", "The calculated modes' frequencies follow, in cm⁻¹ at the volume of 0 K, with each one's Grüneisen parameter under an even pressure in brackets. At q = (0, 1/2, 1/2): 2 × 84 (0.78), 2 × 89 (−0.13), 2 × 121 (−0.32), 2 × 123 (0.02), 2 × 128 (1.31), 2 × 133 (1.75), 2 × 135 (2.04), 2 × 155 (2.25), 2 × 160 (1.57), 2 × 167 (2.04), 2 × 170 (1.32), 2 × 175 (1.61), 2 × 189 (1.00), 2 × 191 (2.19), 2 × 204 (1.58), 2 × 208 (1.58), 2 × 244 (2.32), 2 × 254 (1.78), 2 × 258 (1.98), 2 × 263 (2.48), 2 × 283 (2.28), 2 × 291 (1.88), 2 × 303 (1.82), 2 × 307 (1.32), 2 × 399 (1.29), 2 × 410 (0.76), 2 × 413 (0.52), 2 × 428 (0.89), 2 × 439 (0.47), 2 × 440 (0.37), 2 × 459 (0.16), 2 × 464 (0.13), 2 × 511 (0.53), 2 × 520 (0.64), 2 × 774 (0.56), 2 × 782 (0.52), 2 × 804 (0.52), 2 × 811 (0.53), 2 × 861 (0.48), 2 × 861 (0.50), 2 × 928 (0.61), 2 × 932 (0.63). Here q is in the reciprocal axes of the conventional cell.", "In DFT the crystal is stable at the wavevectors that were calculated, near the volume that zero-point motion gives it, and hasn't been tested elsewhere. It is stable throughout the zone in the learned potential PET-OMat, on a structure that the potential relaxed and DFT didn't. Left out are defects, melting and other changes of phase, and any anharmonicity beyond the modes' shift with strain. The spins keep their order at 0 K, so what its loss does to the volume, which makes Invar and other magnets shrink, is left out too."], "on_the_method": {"caveats": ["The wavevectors were chosen by the learned potential PET-OMat, which gives 9.5 × 10⁻⁶/K for the mean coefficient, on a structure that the potential relaxed and DFT didn't. In our tests on smaller cells such a set typically missed a denser one's mean coefficient by 1%, and one time in ten by 4%.", "For the middle third (305 cm⁻¹, 69% on O) those are 1.64 and 4.6, and for the highest (685 cm⁻¹, 72% on O) 0.44 and 0.7. In our test, a finer set of wavevectors typically moved such a parameter by under 0.1, but by up to 0.4, and a frequency by up to 6%."]}}, "run_times": {"this_calculation": ["PBEsol single point (28 atoms, 36 k-points, spin-polarised): 20 s on 4 vCPUs (AMD EPYC).", "PBEsol single point, 55 runs (spin-polarised): from 11 s (28 atoms, 105 k-points) to 4.4 min (56 atoms, 48 k-points) on 16 vCPUs, summing to 66 min.", "PBEsol relaxation (28 atoms, 36 k-points, spin-polarised, 7 steps): 35 s on 16 vCPUs (AMD EPYC).", "The learned potential PET-OMat, relaxation, and quasi-harmonic phonons in supercells (28-atom unit cell): 2.4 min on 4 vCPUs (AMD EPYC).", "Together these used 18 vCPU-hours."]}}